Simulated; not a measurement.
{"formula": "Ta9O21(PO4)", "space_group": "I-4", "property": "band gap under pressure", "method": {"name": "r²SCAN, from cells of slightly less and more volume with the shape and atoms relaxed, at 0 K", "program": "dft", "known_error": "In our tests of r²SCAN on nine mostly stiff crystals without moments, the gap's dE/d ln V was on average 1.0 eV from the measured one and its dE/dP 7 meV per GPa, though a soft crystal's error per GPa can be many times that."}, "notes": ["The slopes leave out spin–orbit coupling, which can change them.", "The remaining notes are on the crystal's structure and ground state.", "In a wide-gap oxide of Ti, V, Nb, Ta, Mo or W, the gap in r²SCAN is typically 0 to 15% below the measured edge of absorption, by our tests."], "structure": {"cell": {"a": 15.613, "c": 3.832}, "sites": [["Ta", "2a", 0, 0, 0], ["Ta", "8g", 0.1067, 0.2198, 0.9915], ["Ta", "8g", 0.1151, 0.6724, 0.0025], ["P", "2c", 0, 0.5, 0.25], ["O", "2b", 0, 0, 0.5], ["O", "8g", 0.0097, 0.7211, 0.9921], ["O", "8g", 0.0525, 0.4359, 0.468], ["O", "8g", 0.054, 0.1154, 0.9969], ["O", "8g", 0.1135, 0.2531, 0.4904], ["O", "8g", 0.1446, 0.6556, 0.5109], ["O", "8g", 0.1757, 0.78, 0.0175]], "relaxed_in": "r²SCAN", "starting_structure": "a calculated one from the Materials Project"}, "values": {"gap_slope_with_pressure_meV_per_GPa": 20.7, "gap_slope_with_log_volume_eV": -4.11, "least_direct_gap_slope_with_log_volume_eV": -2.97, "hydrostatic_bulk_modulus_GPa": 198}, "ground_state": {"method": "r²SCAN", "program": "dft", "energy_above_hull_meV_per_atom": 0, "band_gap_eV": 3.3, "band_gap_with_spin_orbit_eV": 3.27, "magnetic_order": "none"}, "notes_on_the_results": {"notes": ["With 2% less and more volume (steps of 0.02 in ln V), and the shape and atoms relaxed, the pressure changes by +4.08 and −3.85 GPa, which is a bulk modulus of 198 GPa. Each 1% of volume changes a by 0.36% and c by 0.28%.", "The r²SCAN gap changes by +87 meV when squeezed and by −78 meV when stretched, so dE/d ln V is −4.11 eV and dE/dP is 20.7 meV per GPa.", "The least direct gap changes by +62 meV when squeezed and by −56 meV when stretched, so its dE/d ln V is −2.97 eV and its dE/dP is 15.0 meV per GPa."]}, "run_times": {"this_property": ["r²SCAN relaxation in a fixed cell, 5 runs (35 atoms, 80 k-points): from 35 s (5 steps) to 60 s (7 steps) on 16 vCPUs (AMD EPYC), summing to 4.0 min.", "r²SCAN single point with band energies, 3 runs (35 atoms, 24 k-points, bands at 19 k-points): 14 to 17 s each on 16 vCPUs (AMD EPYC), summing to 45 s.", "Together these used 76 vCPU-minutes."]}}